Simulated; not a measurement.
{"formula": "ThCl4", "space_group": "I4_1/amd", "property": "point defect", "of": {"defect": "La on Th's site"}, "method": {"name": "r²SCAN+rVV10 supercell at one k-point, searched from several starting structures in PBEsol, corrected for its size, and set against HSE06's band edges", "program": "VASP 6.6.1, with our DFT code for the band edges and the permittivity, and pydefect 0.10.1 for the correction", "known_error": "Twenty-four acceptors' levels were 0.26 eV from measured ones on average, and mostly too deep, and localised holes were up to 0.8 eV too deep; formation energies were 0.5 eV off for Schottky and Frenkel pairs, nearly all in halides, and a like calculation of neutral oxygen vacancies was 0.8 eV off."}, "notes": ["Charges from +1 to −1 were calculated, in a supercell of 50 atoms whose images lie 11.3 Å apart. There, at one mean-value k-point, away from Γ, VASP relaxed ten defect structures with PBEsol, and then, with r²SCAN+rVV10, the best at each charge that the defect held. A relaxation stops, often at its first step in the second functional, once it is predicted to gain under 4 meV more in the first or 8 meV in the second, and that gain is counted. One that runs out of steps may have up to 50 meV left. The size correction (after Kumagai and Oba) uses a static permittivity of 6.5 to 11.2 by axis.", "Where La has a partly filled d or f shell, its levels are less sure, since r²SCAN misplaces such a shell. Much of the conduction-band bottom lies on Th, whose 5f levels r²SCAN+rVV10 misplaces, so the defect's levels are less sure than usual.", "The remaining notes are on the crystal's structure and ground state.", "A real form can lie above another if it is made at high pressure or temperature. DFT can also misrank two forms, as r²SCAN puts rutile above anatase, and hcp Co above bcc.", "The gap of a halide in r²SCAN+rVV10 is typically 25 to 35% too narrow, by our tests.", "With spin–orbit coupling a gap in r²SCAN+rVV10 is usually too narrow, so it needn't be nearer the real one than the gap without."], "caution": "Some of these results are doubtful; see the notes after them.", "values": {"host_band_gap_eV": 5.32, "stable_charges": [0, -1], "further_charges_may_be_stable": true, "transition_levels": [{"charges": "0/-1", "above_valence_band_eV": 1.22, "below_conduction_band_eV": 4.1, "kind": "hole localised at the defect"}], "formation_energy_with_fermi_level_at_valence_band_top_eV": {"0": 1.6, "-1": 2.82}, "formation_energy_with_fermi_level_in_mid_gap_eV": 0.16, "growth_for_these_energies": {"favours_the_defect": "most", "chemical_potentials_from_elements_at_0_K_eV": {"La": -7.88, "Th": -8.07}, "in_equilibrium_with": ["Cl₂ gas at 1000 K and 1 bar", "solid LaCl₃ from the Materials Project"]}, "unpaired_electrons": {"0": 1, "-1": 0}, "capture_of_a_carrier": {"charge_before": 0, "captures": "electron", "zero_phonon_line_eV": 4.1, "relaxation_energy_eV": 1.61, "mean_phonon_energy_meV": 26, "huang_rhys_factor": 62.2, "classical_barrier_to_nonradiative_capture_eV": 0.96, "emission_peak_if_radiative_eV": 2.49, "emission_width_at_300_K_eV": 0.71}}, "structure": {"origin_choice": 2, "cell": {"a": 8.508, "c": 7.46}, "sites": [["Th", "4a", 0, 0.75, 0.125], ["Cl", "16h", 0, 0.0629, 0.2024]], "relaxed_in": "r²SCAN+rVV10", "starting_structure": "a measured one from the Crystallography Open Database"}, "ground_state": {"method": "r²SCAN+rVV10", "program": "our DFT code", "energy_above_hull_meV_per_atom": 14, "magnetic_order": "none"}, "notes_on_the_results": {"notes": ["Aligned by the mean electrostatic potential, HSE06's valence-band top lies 0.52 eV below r²SCAN+rVV10's, and its conduction-band bottom 0.57 eV above r²SCAN+rVV10's, whose gap is 4.22 eV with the supercell's settings. These values leave out spin–orbit coupling, which narrows the ground state's gap by 0.13 eV. Unless it is said below, a deep level stays put while those edges move, so its depth changes by that edge's shift.", "At the level (0/−1) the hole is localised on a pair of Cl that were 3.24 Å apart. Its energy is taken from the orbital that it empties, in the distorted cell with that orbital filled, since r²SCAN would spread it out, and moves with the valence-band top from r²SCAN to HSE06. It isn't known whether the defect can turn positive, since no starting structure put a second hole into the first one's distortion.", "At a charge of −1, it has 8 Cl at 2.79 to 3.00 Å, where Th had 8 Cl at 2.72 to 2.92 Å. At a charge of 0 the defect has the localised hole. It is shared by two Cl, which close from 3.24 to 2.64 Å and hold 47% and 45% of its orbital.", "At a charge of 0 the defect can capture an electron from the conduction-band bottom, which frees 4.10 eV. The atoms then move, by 8.1 amu^½ Å in mass-weighted distance, and give 1.61 eV to phonons, so the emission peaks at 2.49 eV. Of that relaxation, 0.29 eV is the correction for the cell's size, mostly for the ions' polarisation beyond it. The motion and its forces are only those within the cell. By the forces that set off that motion, the phonons' mean energy is 26 meV, and so the Huang–Rhys factor is 62. That makes the band 0.48 eV wide at half its height in the cold, and 0.71 eV at 300 K. The two states' parabolas cross 0.96 eV up, which is the classical barrier to capture without light. Any error in HSE06's gap passes into these energies. Stiff modes rule the phonons' mean energy, so the Huang–Rhys factor is a lower bound. The electron is taken from its band's edge, though by this method it first traps itself in this crystal, by 0.61 eV, which would lower the zero-phonon line by as much. In our tests in GaN, this method's emission peaks were 0.15 to 0.9 eV too low.", "These further numbers aren't settled. A state at a charge of +1 isn't counted, since this method can't put a further, loosely held hole on the same footing as the trapped first one. If it is counted, then by r²SCAN+rVV10's own states, at +1, 0 and −1, without the trapped one, (+1/0) lies 0.02 eV above the valence-band top.", "By this method a hole also traps itself in the perfect crystal, by 0.72 eV, so no more than the rest of its depth binds it to the defect.", "Cl₂ is taken as no richer than at 1000 K and 1 bar, and all else is at 0 K. With the Fermi level less than 2.50 eV below the conduction-band bottom its energy is below zero, so it would form until it had pushed the Fermi level back.", "Only the nearest neighbours are listed, so longer bonds may be left out. HSE06 often makes so wide a gap too narrow, by a few tenths of an eV or, in the widest, by over 2 eV, so levels may lie further from one edge or both than is given, and one just inside the true gap may be missed. The edges' error also passes into the formation energies of charged states, and of those with a shallow or localised carrier.", "The remaining notes are on the crystal's structure and ground state.", "The crystal lies 14 meV per atom above another structure of this formula, one from the Materials Project in space group I4_1/a."]}, "run_times": {"this_property": ["Our DFT code, r²SCAN single point, 2 runs (10 atoms): 5 s (32 k-points) and 11 s (144 k-points) on 4 vCPUs (AMD EPYC).", "Our DFT code, r²SCAN single point with band energies, 3 runs (10 atoms, 32 k-points): from 6 s (bands at 17 k-points) to 11 s (bands at 18 k-points) on 4 vCPUs (AMD EPYC), summing to 25 s.", "Our DFT code, HSE06 single point with band energies, 2 runs (10 atoms, 3×3×3 k-mesh): 25 s (bands at 1 k-point) and 33 s (bands at 2 k-points) on 16 vCPUs (AMD EPYC).", "Our DFT code, r²SCAN single point with band energies (10 atoms, 4×4×4 k-mesh, bands at 4 k-points): 8 s on 4 vCPUs (AMD EPYC).", "Our DFT code, r²SCAN DFPT Γ-point phonons, permittivity and Born charges with their ground state (10 atoms, 32 k-points, further k-points of its own for the field's response): 18 s on 16 vCPUs (AMD EPYC).", "pydefect, finite-size charge corrections, 14 runs: 2 to 3 s each on 4 vCPUs, summing to 29 s.", "Its runs, timed or not, include those on the perfect crystal, and any on an element, but not those behind its hull of competing phases."]}}